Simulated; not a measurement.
{"formula": "V2Se9", "space_group": "C2/c", "property": "surface energy and band edges", "of": {"face": "(1 1 -1)", "termination": "Se, with Se at 0.57 Å and Se at 0.86 Å beneath it as cut"}, "method": {"name": "r²SCAN+rVV10 on a slab", "program": "dft", "known_error": "Magnets with a gap are untested, and on ten faces of other crystals ionisation energies were on average 0.8 eV too low in r²SCAN and 0.4 eV off in HSE06, and up to 1.7 and 1.1 too low."}, "notes": ["The slab was started in the crystal's magnetic order, and no other was tried at the face.", "Layers, chains or molecules can stay where the learned potential left them, with forces under the limit, so the outer atoms' moves are unsure.", "The moments are sizes, for each element's outermost atoms, however deep those lie. Each is within a sphere whose radius is about 0.4 of its atom's shortest bond, so a change in that bond at the face changes the value by that alone.", "The cut breaks no bond between nearest neighbours.", "The slab's atoms weren't shaken in DFT, so any distortion that orders the orbitals at the face may have been missed. In our tests with a U on six faces whose ions have a choice of orbitals, shaking lowered two surface energies, by 12 and 23%.", "The slab is bare and stoichiometric. A learned potential (PET-OMat) chose its cut and starting positions, from which r²SCAN+rVV10 relaxed it, with its middle held. A reconstruction may have been missed.", "The remaining notes are on the crystal's structure and ground state.", "Without a U, the gap in r²SCAN+rVV10 of a compound with moments on an open d shell can be several times too narrow.", "r²SCAN+rVV10 can choose the wrong magnetic order, or give one to a crystal that really has none."], "structure": {"cell": {"a": 10.705, "b": 12.461, "c": 8.145, "beta": 94.73}, "sites": [["V", "8f", 0.1261, 0.2328, 0.4117], ["Se", "4e", 0, 0.0852, 0.25], ["Se", "8f", 0.0599, 0.1512, 0.9608], ["Se", "8f", 0.1011, 0.3108, 0.1093], ["Se", "8f", 0.1658, 0.341, 0.6761], ["Se", "8f", 0.2396, 0.4139, 0.4441]], "relaxed_in": "r²SCAN+rVV10", "starting_structure": "a calculated one from the Materials Project", "slab": {"atoms": 132, "thickness_A": 17.8, "surface_cell": {"a": 12.91, "b": 14.89, "gamma": 107.9}}}, "values": {"surface_energy_J_per_m2": 0.18, "ionisation_energy_eV": 5.06, "electron_affinity_eV": 4.17, "gap_at_face_eV": 0.89, "tensile_surface_stress_averaged_over_directions_N_per_m": 0.1, "outer_atoms_move_out_from_slab_middle_A": {"Se": 0.01}, "moment_within_spheres_of_topmost_atoms_μB": {"V": 1.04}, "their_moment_within_spheres_in_the_crystal_μB": {"V": 1.03}}, "ground_state": {"method": "r²SCAN+rVV10", "program": "dft", "energy_above_hull_meV_per_atom": 0, "magnetic_order": "antiferromagnetic"}, "notes_on_the_results": {"notes": ["HSE06 wasn't run on this slab, and so gives no band edges, but it gives the crystal a gap of 1.63 eV."]}, "run_times": {"this_property": ["The learned potential PET-OMat, first guess at the structure, which DFT may not use (44 atoms): 27 s on 4 vCPUs (AMD EPYC).", "The learned potential PET-OMat, screening and relaxations of candidate slabs, 3 runs: from 10 s (at most 129 atoms) to 2.8 min (at most 96 atoms, 5 faces) on 16 vCPUs (Intel Xeon), summing to 5.2 min.", "r²SCAN+rVV10 relaxation in a fixed cell, 2 runs (9 k-points, spin-polarised, cell with vacuum): 14 min (44 atoms, 4 steps) and 62 min (88 atoms, 2 steps) on 16 vCPUs (AMD EPYC).", "r²SCAN+rVV10 relaxation in a fixed cell, 2 runs (4 k-points, spin-polarised, cell with vacuum): 79 min (88 atoms, 10 steps) and 4.2 h (132 atoms, 7 steps) on 32 vCPUs.", "r²SCAN+rVV10 single point, 4 runs (44 atoms, spin-polarised): from 3.2 min (4 k-points, cell with vacuum) to 9.5 min (36 k-points) on 16 vCPUs (AMD EPYC), summing to 22 min.", "r²SCAN+rVV10 single point, 3 runs (spin-polarised, cell with vacuum): from 11 min (88 atoms, 6 k-points) to 63 min (132 atoms, 6 k-points) on 32 vCPUs, summing to 86 min.", "r²SCAN+rVV10 single point with band energies, 2 runs (spin-polarised, cell with vacuum): 23 min (88 atoms, 12 k-points, bands at 17 k-points) and 2.6 h (132 atoms, 6 k-points, bands at 14 k-points) on 32 vCPUs (AMD EPYC).", "r²SCAN+rVV10 single point with band energies, 2 runs (44 atoms, bands at 1 k-point, spin-polarised): 1.9 min (8 k-points) and 4.3 min (24 k-points) on 16 vCPUs (AMD EPYC).", "HSE06 single point with band energies (44 atoms, 4 k-points, bands at 3 k-points, spin-polarised): 13 min on 32 vCPUs (AMD EPYC).", "HSE06 single point (44 atoms, 4 k-points, spin-polarised, cell with vacuum): 71 min on 32 vCPUs (AMD EPYC).", "Together these used 391 vCPU-hours.", "These runs were for 2 cuts of its faces together."]}}